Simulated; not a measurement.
{"formula": "PbCdCl4", "space_group": "C2/m", "property": "refractive index and optical absorption", "method": {"name": "r²SCAN+rVV10 by independent particles, moved to HSE06's gap, without excitons, local fields, phonons or spin–orbit coupling", "program": "dft", "known_error": "In our tests on 54 crystals with direct gaps over 1.2 eV, it missed the refractive index measured below the gap by 3% on average, while Abbe numbers were about a quarter too high, and absorption near the edge was often only half the measured."}, "notes": ["Local fields would lower the index and the absorption most for light polarised perpendicular to its layers. In our tests on four layered semiconductors, that index less the one within the layers was 0.2 to 0.6 too high, so a large birefringence may be half the real one, and a small one many times too small or of the wrong sign. If p, d or f levels of Pb form a band edge, spin–orbit coupling mixes them, which can brighten a weak or forbidden transition, though not one that parity forbids, and can shrink the spread between polarisations.", "The onsets share the error of HSE06's gap. In our tests on ten halides of Tl or Pb, HSE06 without spin–orbit coupling missed the measured gap by 0.3 eV on average, either way.", "In our tests on five halides of Tl or Pb, HSE06's gap with the coupling was 0.4 to 1.0 eV narrower than the measured one.", "Coordinates of k are in the reciprocal axes of the conventional cell.", "The remaining notes are on the crystal's structure and ground state.", "Without spin–orbit coupling, the gap in r²SCAN+rVV10 of a halide of Tl or Pb is typically about 10% too narrow.", "With spin–orbit coupling a gap in r²SCAN+rVV10 is usually too narrow, so it needn't be nearer the real one than the gap without."], "caution": "Some of these results are doubtful; see the notes after them.", "structure": {"cell": {"a": 11.502, "b": 4.033, "c": 7.223, "beta": 102.9}, "sites": [["Pb", "2a", 0, 0, 0], ["Cd", "2d", 0, 0.5, 0.5], ["Cl", "4i", 0.1235, 0, 0.3967], ["Cl", "4i", 0.3667, 0, 0.1515]], "relaxed_in": "r²SCAN+rVV10", "starting_structure": "a calculated one from the Alexandria database"}, "values": {"refractive_index_at_long_wavelengths": 1.97, "electronic_permittivity": 3.86, "refractive_index_at_589_nm": 2.02, "refractive_index_at_589_nm_by_polarisation": {"nearly perpendicular to the bc plane": 1.95, "along b": 2.03, "at 7° from c": 2.07}, "birefringence_at_long_wavelengths": 0.108, "birefringence_at_589_nm": 0.118, "abbe_number": 26, "onset_of_direct_absorption_at_1_per_μm_eV": 4.82, "onset_above_band_gap_eV": 0.35, "onset_of_direct_absorption_at_10_per_μm_eV": 5.1, "direct_absorption_at_589_nm_per_μm": 0, "efficiency_of_an_ideal_solar_cell_0.5_μm_thick_by_direct_absorption_percent": 0.0}, "ground_state": {"method": "r²SCAN+rVV10", "program": "dft", "energy_above_hull_meV_per_atom": 59, "magnetic_order": "none"}, "notes_on_the_results": {"notes": ["Every transition is moved up by 0.67 eV, which makes the least direct gap 4.80 eV, as in HSE06. The band gap in HSE06 is 4.47 eV, and without phonons nothing is absorbed between the two.", "The transition across r²SCAN+rVV10's least direct gap, at a point near k = (0.47, 0, −0.01), is weak: its Kane energy 2|p|²/m is 0.96 eV, as a mean over polarisations. The first transition at that point whose mean Kane energy is 1 eV or more lies 0.97 eV higher.", "Some polarisation reaches 1 per μm at 4.80 eV, and at 5.03 eV all of them do, a spread of 0.22 eV. The first polarisation lies nearly perpendicular to the bc plane and the last along b, 90° apart.", "Up to 12 eV, the mean ε₂, smoothed by 0.1 eV, has peaks of 6.3 at 6.1 eV and 7.8 at 6.6 eV.", "Spin–orbit coupling, which is left out, narrows the least direct gap by 0.44 eV, and may move the onsets by as much."]}, "run_times": {"this_property": ["HSE06 single point with band energies (6 atoms, 36 k-points, bands at 7 k-points): 7 s on 16 vCPUs (AMD EPYC).", "r²SCAN+rVV10 single point with independent-particle optics (6 atoms, 120 k-points, 60-point k-mesh for the optics, 61 bands, k·p interpolation between the k-points): 46 s on 4 vCPUs (Intel Xeon).", "r²SCAN+rVV10 single point with independent-particle optics (6 atoms, 120 k-points, 1 k-point for the optics, 16 empty bands): 17 s on 4 vCPUs (Intel Xeon).", "Together these used 6.1 vCPU-minutes."]}}